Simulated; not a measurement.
{"reaction": "[GaCl2(OMe)]2 → 2 GaCl2(OMe)", "what": "Splitting the dimer of dichloro(methoxo)gallium, in the gas", "ligands": {"OMe": "methoxo"}, "about": "Each species is calculated as one uncharged molecule in vacuum, in its lowest form found, whatever its form in a real solid, liquid or vapour. Molecules are chosen to fill series, and some have never been made.", "series": ["Splitting the dimer of MCl2(OMe), in the gas", "Splitting the dimer of Ga(OMe)Z2, in the gas", "Splitting the dimer of GaCl2Z, in the gas"], "method": {"program": "The DFT code, in Gaussian basis sets, with all electrons and scalar relativity (X2C).", "structures": "Shapes, conformers and spins were searched with the learned potential OrbMol-v2. The lowest few of each spin were then relaxed in PBE0-D3(BJ), which also gave the harmonic vibrations. That used x2c-TZVPPall on C and H, and the energies' basis on other atoms.", "energies": "Single points on those structures, each with a search for lower electronic states, in x2c-TZVPPall (quadruple zeta from K on) with added diffuse functions, and with no counterpoise correction. Open shells are unrestricted, and so is a singlet where that lowers it. Each species has the spin that is lowest in ωB97M-V, which is the main method. ωB97M(2) is a double hybrid.", "CCSD(T)": "On restricted Hartree–Fock orbitals, in x2c-TZVPPall, plus MP2's change on going to x2c-QZVPPall with added diffuse functions. Hf to Hg instead have cc-pwCVTZ-PP and cc-pwCVQZ-PP, with core potentials. The valence is correlated, with any shells just under it, and the rest is frozen. It isn't extrapolated to a complete basis.", "thermal_terms": "An ideal gas at 1 bar, of rigid rotors with PBE0-D3(BJ)'s unscaled harmonic vibrations. The entropy of modes under about 100 cm⁻¹ is damped by Grimme's formula. Only one conformer counts, so entropies and free energies of floppy molecules are rough. All the methods share these terms, and the spin–orbit shift.", "charges_and_bond_orders": "Intrinsic charges and spin populations come from the DFT code's own form of intrinsic atomic orbitals, and bond orders are Wiberg–Mayer indices in similar orbitals.", "spin_orbit_coupling": "Only degenerate radicals' first-order lowering is counted, from their PBE0 orbitals, or for a free atom from the DFT code's built-in PBE atom."}, "check_against_measurements": "This reaction counts as unchecked, as the check had too few cases like it. On 20 measured enthalpies of splitting dimers (halides of Li, Na, K, Al, Ga, In, Sn and Fe, and Al2Me6), ωB97M-V is off by a mean of 5 kJ/mol (3.1%), and passes the marks that were set beforehand.", "check_of_the_search": "Of 139 random reactions that were searched again, with 2.5 times the effort and other random starts, 0 of 263 species and 2 of 32 saddles came out over 4 kJ/mol lower. The largest fall in a barrier was 41 kJ/mol (13%). The reaction enthalpies moved by a mean of 0.1 kJ/mol (0.04%). That leaves out 1 whose repeat hadn't ended.", "products_less_reactants": {"enthalpy_at_298_K_kJ_per_mol": {"ωB97M-V": 223.4, "PBE0-D3(BJ)": 215.3, "r²SCAN-D4": 220.1, "ωB97M(2)": 225.3, "CCSD(T)": 229.9}, "agreement": "The 5 values agree on its sign. They span 15 kJ/mol, or 7% of ωB97M-V's.", "its_parts_kJ_per_mol": {"ωB97M-V electronic energy": 230.4, "spin–orbit shift": 0.0, "PBE0-D3(BJ) zero-point energy": -6.8, "heating to 298 K": -0.2}, "PBE0-D3(BJ)_entropy_at_298_K_J_per_mol_K": 207, "ωB97M-V_Gibbs_energy_at_1_bar_kJ_per_mol": {"298 K": 162, "500 K": 118, "700 K": 74}, "D3(BJ)_dispersion's_part_of_PBE0's_value_kJ_per_mol": 23.3}, "ceilings_on_the_rate": {"method": "A rough ceiling, as no path was searched: the equilibrium constant, times the rate at which the two products would rejoin if every collision of hard spheres 5 Å across did so, and at most kT/h. A barrier to rejoining, a change of spin or the need to line up makes the real rate lower, perhaps by powers of ten. It's the forward rate alone, in the high-pressure limit, so a small molecule at a reactor's pressure can be far slower, and a surface far faster. The rates aren't checked against measurements, and an error of 10 kJ/mol changes one 8-fold at 300 °C. The methods share their entropies, whose error can be tenfold too, and isn't in the spread.", "200 °C": {"log10_of_the_rate_per_s": {"ωB97M-V": -4.3, "PBE0-D3(BJ)": -3.4, "r²SCAN-D4": -3.9, "ωB97M(2)": -4.5, "CCSD(T)": -5.0}, "spread_across_methods_in_powers_of_ten": 1.6, "in_ωB97M-V": {"set_by": "the products' parting", "ΔH_kJ_per_mol": 221, "log10_of_the_prefactor_of_exp(−ΔH/RT)_per_s": 20.1}}, "300 °C": {"log10_of_the_rate_per_s": {"ωB97M-V": 0.0, "PBE0-D3(BJ)": 0.7, "r²SCAN-D4": 0.3, "ωB97M(2)": -0.2, "CCSD(T)": -0.6}, "spread_across_methods_in_powers_of_ten": 1.3, "in_ωB97M-V": {"set_by": "the products' parting", "ΔH_kJ_per_mol": 219, "log10_of_the_prefactor_of_exp(−ΔH/RT)_per_s": 20.0}}, "400 °C": {"log10_of_the_rate_per_s": {"ωB97M-V": 3.0, "PBE0-D3(BJ)": 3.7, "r²SCAN-D4": 3.3, "ωB97M(2)": 2.9, "CCSD(T)": 2.5}, "spread_across_methods_in_powers_of_ten": 1.1, "in_ωB97M-V": {"set_by": "the products' parting", "ΔH_kJ_per_mol": 218, "log10_of_the_prefactor_of_exp(−ΔH/RT)_per_s": 19.9}}}, "species": [{"species": "[GaCl2(OMe)]2", "name": "dichloro(methoxo)gallium dimer", "formula": "C2H6Cl4Ga2O2", "spin": "singlet", "starts_relaxed": {"by the learned potential": 64, "by DFT, until clearly higher": 2}, "in_PBE0-D3(BJ)": {"bonds_to_the_centre": [{"ligand": "Cl", "count": 4, "distances_Å": {"Ga–Cl": 2.122}, "bond_order": 0.95, "relaxed_force_constant_N_per_m": 250, "ligand's_intrinsic_charge_e": -0.31}, {"ligand": "OMe", "count": 2, "binds": "bridging", "distances_Å": {"Ga–O": [1.908, 1.909]}, "sum_of_those_bonds'_orders": 0.97, "ligand's_intrinsic_charge_e": -0.32}], "angles_degrees": {"Cl–Ga–Cl": [121], "Cl–Ga–O": [110, 114], "O–Ga–O": [82]}, "distance_between_the_centres_Å": 2.89, "bond_order_between_the_centres": 0.03, "centre's_charge_e": {"intrinsic": 0.95, "Bader": 1.79}, "dipole_moment_D": 0.01, "highest_filled_level_eV": -9.14, "orbital_gap_eV": 7.67, "zero_point_energy_kJ_per_mol": 240.3, "entropy_at_298_K_J_per_mol_K": 538, "strongest_harmonic_infrared_bands_[cm⁻¹,km/mol]": [[414, 66], [457, 166], [556, 281], [1069, 405], [3057, 59]], "atoms_Å": "Ga 0.000 0.000 0.000; Cl -0.600 -0.762 1.887; Cl 1.864 0.990 -0.219; C -2.509 1.565 -0.141; O -1.461 0.894 -0.841; H -3.110 2.124 -0.857; H -2.067 2.262 0.571; H -3.139 0.850 0.389; Ga -1.733 -0.317 -2.291; Cl -1.137 0.443 -4.181; Cl -3.596 -1.308 -2.069; C 0.778 -1.879 -2.153; O -0.271 -1.211 -1.451; H 1.387 -2.428 -1.437; H 0.337 -2.582 -2.859; H 1.400 -1.162 -2.690"}}, {"species": "GaCl2(OMe)", "name": "dichloro(methoxo)gallium", "formula": "CH3Cl2GaO", "spin": "singlet", "starts_relaxed": {"by the learned potential": 24, "by DFT, until clearly higher": 3}, "in_PBE0-D3(BJ)": {"bonds_to_the_centre": [{"ligand": "Cl", "count": 1, "distances_Å": {"Ga–Cl": 2.1}, "bond_order": 1.01, "relaxed_force_constant_N_per_m": 273, "ligand's_intrinsic_charge_e": -0.28}, {"ligand": "Cl", "count": 1, "distances_Å": {"Ga–Cl": 2.115}, "bond_order": 0.97, "relaxed_force_constant_N_per_m": 253, "ligand's_intrinsic_charge_e": -0.31}, {"ligand": "OMe", "count": 1, "distances_Å": {"Ga–O": 1.749}, "bond_order": 0.87, "relaxed_force_constant_N_per_m": 413, "ligand's_intrinsic_charge_e": -0.4}], "angles_degrees": {"Cl–Ga–Cl": [121], "Cl–Ga–O": [119, 120]}, "centre's_charge_e": {"intrinsic": 0.98, "Bader": 1.71}, "dipole_moment_D": 1.56, "highest_filled_level_eV": -8.56, "orbital_gap_eV": 6.88, "zero_point_energy_kJ_per_mol": 116.8, "entropy_at_298_K_J_per_mol_K": 373, "strongest_harmonic_infrared_bands_[cm⁻¹,km/mol]": [[462, 100], [654, 67], [1113, 208], [3022, 64], [3104, 24]], "atoms_Å": "Ga 0.000 0.000 0.000; Cl -1.110 -0.347 -1.749; Cl -0.954 0.148 1.882; C 2.566 0.402 0.996; O 1.737 0.167 -0.125; H 3.107 1.341 0.850; H 2.009 0.467 1.936; H 3.293 -0.409 1.081"}}], "notes_on_the_results": {"remarks": ["The dimer is bridged by 2 OMe."]}, "run_times": ["search over shapes, conformers and spins, with the learned potential OrbMol-v2, 2 runs (8 to 16 atoms): 32 to 156 s each on 4 vCPUs (AMD EPYC, Intel Xeon).", "PBE0-D3(BJ) relaxations and vibrations, in the DFT code (16 atoms): 701 s on 8 vCPUs (AMD EPYC).", "single points in four functionals, with PBE0's charges and bond orders, in the DFT code (16 atoms): 144 s on 8 vCPUs (AMD EPYC).", "PBE0-D3(BJ) relaxations and vibrations, in the DFT code (8 atoms): 200 s on 4 vCPUs (AMD EPYC).", "single points in four functionals, with PBE0's charges and bond orders, in the DFT code (8 atoms): 62 s on 4 vCPUs (AMD EPYC).", "CCSD(T) in a triple-zeta basis, and MP2 in a quadruple-zeta one, in the DFT code (16 atoms): 25 s on one H200.", "CCSD(T) in a triple-zeta basis, and MP2 in a quadruple-zeta one, in the DFT code (8 atoms): 46 s on 8 vCPUs (AMD EPYC)."]}